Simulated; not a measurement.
{"formula": "Ba3Sr3ZnIn2", "space_group": "P-62m", "property": "relaxed structure and formation energy", "method": {"name": "r²SCAN", "program": "dft", "known_error": "On alloys and other crystals with few anions or none in our tests, it missed measured formation enthalpies by 0.05 eV per atom and volumes by 1.5% on average. Its competing phases and elements may have used any of our builds. Put on one zero, their energies agreed within 0.13 meV per atom in nine of ten, but about one magnetic run in fifty ended in another state."}, "notes": ["A learned potential took the relaxation's first steps, and DFT finished it. No distortion of lower symmetry was looked for, except any that an order of spins or orbitals brings, so the crystal may be unstable against one.", "The hull is built from a list of measured and predicted phases of these elements, in the same method. Most of those were relaxed by a learned potential and then loosely by DFT, which in a few left the potential's cell as it was.", "The states at the Fermi level are averaged over about 0.1 eV.", "Our list of phases has no other structure of this formula, so none was compared.", "r²SCAN can give a metal moments that are too large, or that the real one lacks, and can choose the wrong order."], "values": {"formation_energy_eV_per_atom": -0.253, "energy_above_hull_meV_per_atom": 100, "cohesive_energy_eV_per_atom": 2.23, "band_gap_eV": 0.0, "states_at_fermi_level_per_eV_per_atom": 0.9, "unenhanced_sommerfeld_coefficient_mJ_per_K2_per_mol_of_atoms": 2.13, "density_g_per_cm3": 4.24, "volume_Å3_per_atom": 42.2, "magnetic_order": "ferromagnetic", "kind_of_order_is_decided_in_this_method": true, "net_moment_μB_per_formula_unit": 1.77, "dimensions_of_bonding": 3, "is_polar": false, "nearest_neighbours_Å": {"Ba–Zn": 3.37, "Ba–In": 3.7, "Sr–In": 3.74}, "neighbours": {"Ba": "2 Zn at 3.37 Å, 2 In at 3.70 Å and 6 Sr (2 at 3.99 and 4 at 4.21 Å)", "Sr": "4 In at 3.74 Å, 6 Ba (2 at 3.99 and 4 at 4.21 Å) and 1 Zn at 4.02 Å", "Zn": "6 Ba at 3.37 Å and 3 Sr at 4.02 Å", "In": "3 Ba at 3.70 Å and 6 Sr at 3.74 Å"}, "lowest_mixture_of_other_formulas": [{"formula": "Ba28In11", "space_group": "Imm2", "share_of_atoms": 0.464, "formation_energy_eV_per_atom": -0.395, "structure_is_by_analogy": true}, {"formula": "Sr28In11", "space_group": "Imm2", "share_of_atoms": 0.324, "formation_energy_eV_per_atom": -0.388, "structure_is_from": "the Materials Project"}, {"formula": "SrZn", "space_group": "Pnma", "share_of_atoms": 0.182, "formation_energy_eV_per_atom": -0.201, "structure_is_from": "the Materials Project"}, {"formula": "SrZn2", "space_group": "Imma", "share_of_atoms": 0.03, "formation_energy_eV_per_atom": -0.246, "structure_is_from": "the Materials Project"}], "energy_above_that_mixture_meV_per_atom": 100}, "structure": {"cell": {"a": 9.71, "c": 4.651}, "sites": [["Ba", "3f", 0.2517, 0, 0], ["Sr", "3g", 0.5858, 0, 0.5], ["Zn", "1b", 0, 0, 0.5], ["In", "2c", "1/3", "2/3", 0]], "relaxed_in": "r²SCAN", "before_relaxation": {"source": "a calculated one from the Alexandria database", "space_group": "P-62m", "cell": {"a": 9.845, "c": 4.544}, "sites": [["Ba", "3f", 0.2535, 0, 0], ["Sr", "3g", 0.5893, 0, 0.5], ["Zn", "1b", 0, 0, 0.5], ["In", "2c", "1/3", "2/3", 0]]}}, "notes_on_the_results": {"notes": ["The formation energy is relative to bcc Ba, fcc Sr (ferromagnetic in r²SCAN, unlike the real metal; the moments lower that metal by about 8 meV per Sr atom), hcp Zn and tetragonal In."]}, "run_times": {"relaxation_and_ground_state": ["The learned potential PET-MAD, first guess at the structure, which DFT may not use (9 atoms): 12 s on 4 vCPUs (Intel Xeon).", "r²SCAN single point, 7 runs: from 11 s (9 atoms, 144 k-points, light settings) to 73 s (9 atoms, 144 k-points, spin-polarised, light settings) on 4 vCPUs (Intel Xeon), summing to 5.7 min.", "r²SCAN single point, 7 runs (spin-polarised, light settings): from 18 s to 88 s (both of those: 18 atoms, 80 k-points) on 16 vCPUs, summing to 6.0 min.", "r²SCAN relaxation, 7 runs (spin-polarised): from 23 s (9 atoms, 275 k-points, 3 steps) to 2.3 min (18 atoms, 4×4×4 k-mesh, 5 steps) on 16 vCPUs, summing to 10 min.", "r²SCAN single point with band energies (9 atoms, 300 k-points, bands at 84 k-points, spin-polarised): 79 s on 16 vCPUs (Intel Xeon).", "Together these used 5.0 vCPU-hours."]}}